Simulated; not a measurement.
{"formula": "ZnNiSnO4", "space_group": "Imma", "property": "electronic permittivity and Born charges", "method": {"name": "HSE06 perturbation theory, with the ions held, on the structure from r²SCAN+U (U = 2.4 eV on Ni), in its magnetic order", "program": "dft", "known_error": "In our tests of HSE06 on 15 magnetic insulators, beside four in which it gave no value or didn't finish, the electronic permittivity was typically 6% from the measured one, and no crystal's mean error was much over 10%, except in two compounds of Eu, whose values were 20 and 51% too high."}, "notes": ["The indices and the reflectance, at normal incidence, hold well below the gap and above the vibrations, and the polarisability is by Clausius and Mossotti's relation. A single permittivity is a mean over directions, and the single index and the reflectance follow from the mean electronic permittivity. The principal indices are listed lowest first, and the birefringence is their spread.", "Tensors have x along a and y in the plane of a and b, and a Born tensor is that of the atom at its site's listed position, with a row for each direction of the field. An element's sites are numbered in the structure's order.", "The structure's stability wasn't tested in HSE06.", "The values leave out spin–orbit coupling.", "The remaining notes are on the crystal's structure and ground state.", "In our tests on oxides of divalent Mn or Ni, the gap in r²SCAN with a U was mostly too narrow, by up to 1.8 eV.", "r²SCAN+U can choose the wrong magnetic order, or give one to a crystal that really has none."], "caution": "Some of these results are doubtful; see the notes after them.", "values": {"electronic_permittivity": 3.91, "refractive_index": 1.98, "principal_refractive_indices": [1.941, 1.979, 2.009], "birefringence": 0.068, "reflectance_below_the_gap": 0.108, "electronic_polarisability_Å3_per_formula_unit": 9.36, "electronic_permittivity_tensor": [[3.77, 0, 0], [0, 4.04, 0], [0, 0, 3.92]], "born_charges_e": [{"site": "Zn", "mean": 2.33, "tensor": [[2.38, 0, 0], [0, 2.27, 0], [0, 0, 2.33]]}, {"site": "Ni", "mean": 1.93, "tensor": [[2.07, 0, 0.4], [0, 1.89, 0], [0.45, 0, 1.84]]}, {"site": "Sn", "mean": 3.86, "tensor": [[3.28, 0, 0], [0, 4.46, 0.36], [0, 0.31, 3.82]]}, {"site": "O1", "mean": -1.96, "tensor": [[-1.71, 0, 0], [0, -2.18, 0.18], [0, 0.12, -1.99]]}, {"site": "O2", "mean": -2.1, "tensor": [[-2.15, 0, 0.2], [0, -2.13, 0], [0.26, 0, -2.0]]}]}, "structure": {"cell": {"a": 5.98, "b": 6.229, "c": 8.556}, "sites": [["Zn", "4e", 0, 0.25, 0.6385], ["Ni", "4c", 0.25, 0.25, 0.25], ["Sn", "4a", 0, 0, 0], ["O", "8h", 0, 0.0183, 0.2373], ["O", "8i", 0.2336, 0.25, 0.0042]], "relaxed_in": "r²SCAN+U (U = 2.4 eV on Ni)", "starting_structure": "a calculated one from the Alexandria database"}, "ground_state": {"method": "r²SCAN+U", "program": "dft", "energy_above_hull_meV_per_atom": 7, "magnetic_order": "antiferromagnetic"}, "notes_on_the_results": {"notes": ["Those differ slightly, which adds to the error of any difference between the runs, and can by itself fail a check.", "The field's first k-mesh was too coarse, so HSE06's response is from a finer one.", "The remaining notes are on the crystal's structure and ground state.", "The crystal lies 7 meV per atom above another structure of this formula, one built by analogy with a form of ZnNiGeO₄, in space group P4_122."]}, "run_times": {"this_property": ["HSE06 single point (28 atoms, 18 k-points, spin-polarised): 41 s on 16 vCPUs (AMD EPYC).", "HSE06 DFPT permittivity and Born charges with their ground state (28 atoms, 18 k-points, spin-polarised): 25 min on 32 vCPUs (AMD EPYC).", "PBEsol+U single point (28 atoms, 36 k-points, spin-polarised): 21 s on 4 vCPUs (AMD EPYC).", "PBEsol+U single point (28 atoms, 144 k-points, spin-polarised): 16 s on 16 vCPUs (AMD EPYC).", "PBEsol+U single point with band energies, 2 runs (28 atoms, 144 k-points, spin-polarised): 18 s (bands at 4 k-points) and 36 s (bands at 72 k-points) on 16 vCPUs (AMD EPYC).", "HSE06 DFPT permittivity and Born charges with their ground state (28 atoms, 64 k-points, further k-points of its own for the field's response, spin-polarised): 20 min on 32 vCPUs (AMD EPYC).", "Together these used 25 vCPU-hours."]}}